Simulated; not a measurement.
{"formula": "CuMnSbO6", "space_group": "P4_2nm", "property": "a calculation that gave no result", "of": {"calculation": "magnetocrystalline anisotropy", "settings": {"functional": "r2SCAN", "self-consistent": false}}, "method": {"name": "magnetocrystalline anisotropy, for the crystal as relaxed in r²SCAN+U (U = 3 eV on Cu and 1.7 eV on Mn)", "program": "dft"}, "notes": ["The remaining notes are on the crystal's structure and ground state.", "In our tests on ten oxides and oxychlorides of divalent Cu, the gap in r²SCAN with a U missed measured ones by 0.4 eV on average, and was from 1.0 too narrow to 0.4 too wide.", "r²SCAN+U can choose the wrong magnetic order, or give one to a crystal that really has none.", "Where Cu is beyond divalent, the gap and the moments can be false: r²SCAN with a U gave both to LaCuO₃, whose films are paramagnetic metals (Wang et al., arXiv:2504.07369, 2025)."], "caution": "The crystal's structure or ground state is in some doubt; see the notes after the results.", "structure": {"cell": {"a": 4.518, "c": 8.989}, "sites": [["Cu", "2a", 0, 0, 0], ["Mn", "2a", 0, 0, 0.332], ["Sb", "2a", 0, 0, 0.6674], ["O", "4c", 0.1894, 0.1894, 0.1717], ["O", "4c", 0.1918, 0.1918, 0.495], ["O", "4c", 0.2014, 0.2014, 0.8332]], "relaxed_in": "r²SCAN+U (U = 3 eV on Cu and 1.7 eV on Mn)", "starting_structure": "a calculated one from the Alexandria database"}, "ground_state": {"method": "r²SCAN+U", "program": "dft", "energy_above_hull_meV_per_atom": 61, "magnetic_order": "antiferromagnetic"}, "notes_on_the_results": {"notes": ["The anisotropy is not settled, since the spins' response to spin–orbit coupling comes out unstable. An unstable response may be the method's fault, or the calculated collinear order may be no minimum.", "The remaining notes are on the crystal's structure and ground state.", "In its magnetic order, a distortion shifts atoms by up to 0.02 Å, which is averaged out in the structure that is given."]}, "run_times": {"this_calculation": ["r²SCAN single point with force-theorem magnetic anisotropy, stopped by an error, 3 runs (36 atoms, 48 k-points, spin-polarised): 1.9 to 3.6 min each on 16 vCPUs (AMD EPYC), summing to 7.8 min."]}}